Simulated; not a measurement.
{"formula": "Zr4Zn2N", "space_group": "Fd-3m", "property": "electric field gradients and quadrupole couplings", "method": {"name": "r²SCAN", "program": "dft", "known_error": "In our tests on 74 crystals, 83 quadrupole couplings of various elements lay typically 10% from the measured ones, and within 25% four times in five, though small ones can be far off."}, "notes": ["The gradients are for atoms at rest. Vzz is the tensor's principal value of largest size. A coupling is the size of eQVzz/h, for the isotope's tabulated quadrupole moment Q (Stone, IAEA, INDC(NDS)-0833, 2021). A site's number counts its element's sites in the structure's order."], "caution": "Some of these results are doubtful; see the notes after them.", "values": {"sites": {"Zr1": {"Vzz_1e21_V_per_m2": 4.69, "asymmetry": 0.0, "isotope": "91Zr", "quadrupole_coupling_size_MHz": 19.9, "highest_NQR_line_MHz": 5.98}, "Zr2": {"Vzz_1e21_V_per_m2": -6.82, "asymmetry": 0.88, "isotope": "91Zr", "quadrupole_coupling_size_MHz": 29.0, "highest_NQR_line_MHz": 7.83}, "Zn": {"Vzz_1e21_V_per_m2": 3.59, "asymmetry": 0.0, "isotope": "67Zn", "quadrupole_coupling_size_MHz": 10.6, "highest_NQR_line_MHz": 3.18}, "N": {"Vzz_1e21_V_per_m2": 0.19, "asymmetry": 0.0, "Vzz_axis": "along ⟨111⟩", "isotope": "14N", "quadrupole_coupling_size_MHz": 0.093, "highest_NQR_line_MHz": 0.07}}}, "structure": {"origin_choice": 2, "cell": {"a": 12.442}, "sites": [["Zr", "16c", 0, 0, 0], ["Zr", "48f", 0.4432, 0.125, 0.125], ["Zn", "32e", 0.2132, 0.2132, 0.2132], ["N", "16d", 0.5, 0.5, 0.5]], "relaxed_in": "r²SCAN", "starting_structure": "a calculated one from the Alexandria database"}, "ground_state": {"method": "r²SCAN", "program": "dft", "energy_above_hull_meV_per_atom": 28, "magnetic_order": "none"}, "notes_on_the_results": {"notes": ["At N, a coarser mesh of k-points changes the gradient by 9%.", "Among the atoms of N, Vzz lies along 4 different directions.", "By Löwdin's projections, N's p orbital along the axis of Vzz holds 1.40 electrons, and the two across it 1.41 each on average. These counts move charge from anions to cations, so they compare only between sites with like neighbours, and to about 0.03 electron. In our tests an imbalance of under 0.2 electron followed the gradient poorly.", "At Zr1, Zr2 and Zn, a coarser mesh of k-points may change the gradient by up to a quarter, or by 0.04 × 10²¹ V/m² where it is small.", "Where the asymmetry is near 1, Vzz's sign and axis say little."]}, "run_times": {"this_property": ["r²SCAN single point with electric field gradients (28 atoms, 6×6×6 k-mesh): 12 s on 16 vCPUs (AMD EPYC).", "r²SCAN single point with electric field gradients (28 atoms, 5×5×5 k-mesh): 24 s on 4 vCPUs (AMD EPYC).", "r²SCAN single point (28 atoms, 6×6×6 k-mesh): 19 s on 16 vCPUs (AMD EPYC).", "Together these used 9.9 vCPU-minutes."]}}